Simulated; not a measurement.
{"formula": "Pb2SmAl3O8", "space_group": "Pn-3m", "property": "refractive index and optical absorption", "method": {"name": "r²SCAN by independent particles, moved to HSE06's gap, without excitons, local fields, phonons or spin–orbit coupling", "program": "our DFT code", "known_error": "We have no test with 4f electrons held in the core, and in our tests on 54 other crystals with direct gaps over 1.2 eV, it missed the refractive index measured below the gap by 3% on average."}, "notes": ["If p, d or f levels of Pb form a band edge, spin–orbit coupling mixes them, which can brighten a weak or forbidden transition, though not one that parity forbids. The 4f electrons of Sm are held in the core, so every transition from or to them is missing, and the real crystal can absorb light below these onsets.", "The onsets share the error of HSE06's gap. In our tests on 56 compounds of Tl, Pb or Bi, HSE06 without spin–orbit coupling missed the measured gap by 0.5 eV on average, and was usually too wide.", "Coordinates of k are in the reciprocal axes of the conventional cell.", "The remaining notes are on the crystal's structure and ground state.", "Sm is calculated as trivalent, with its 4f electrons held in the core, so their moment and levels are left out. Its PAW file is pslibrary's, regenerated with an added f projector that was set by agreement with VASP.", "Sm's empty 4f level may really lie below the conduction band, and narrow the gap.", "The gap in r²SCAN is usually too narrow, unless a real 4f level lies inside it.", "With spin–orbit coupling a gap in r²SCAN is usually too narrow, so it needn't be nearer the real one than the gap without.", "The ground state's values with spin–orbit coupling are our DFT code's without it, plus the changes that VASP finds in r²SCAN, since our DFT code can't add it with our PAW files that hold 4f electrons in the core."], "caution": "Some of these results are doubtful; see the notes after them.", "structure": {"origin_choice": 2, "cell": {"a": 9.506}, "sites": [["Pb", "8e", 0.3832, 0.3832, 0.3832], ["Sm", "4b", 0, 0, 0], ["Al", "12f", 0.5, 0.25, 0.75], ["O", "8e", 0.1404, 0.1404, 0.1404], ["O", "24k", 0.0928, 0.0928, 0.7642]], "relaxed_in": "r²SCAN", "starting_structure": "a measured one from the Crystallography Open Database"}, "values": {"refractive_index_at_long_wavelengths": 1.9, "electronic_permittivity": 3.6, "refractive_index_at_589_nm": 1.94, "abbe_number": 28, "onset_of_direct_absorption_at_1_per_μm_eV": 4.45, "onset_above_band_gap_eV": 0.38, "onset_of_direct_absorption_at_10_per_μm_eV": 5.04, "direct_absorption_at_589_nm_per_μm": 0, "efficiency_of_an_ideal_solar_cell_0.5_μm_thick_by_direct_absorption_percent": 0.0}, "ground_state": {"method": "r²SCAN", "program": "our DFT code", "energy_above_hull_meV_per_atom": 18, "magnetic_order_without_4f_moments": "none"}, "notes_on_the_results": {"notes": ["Every transition is moved up by 0.78 eV, which makes the least direct gap 4.38 eV, as in HSE06. The band gap in HSE06 is 4.07 eV, and without phonons nothing is absorbed between the two.", "The transition across r²SCAN's least direct gap, at a point near k = (0.49, 0.42, 0.39), is weak: its Kane energy 2|p|²/m is 0.10 eV, as a mean over polarisations. That is summed over the 3 transitions within about 0.03 eV of the lowest. The first transition at that point whose mean Kane energy is 1 eV or more lies 0.55 eV higher.", "Up to 11 eV, the mean ε₂, smoothed by 0.1 eV, has peaks of 5.7 at 6.9 eV, 4.1 at 9.1 eV and 2.5 at 10.3 eV.", "Spin–orbit coupling, which is left out, narrows the least direct gap by an estimated 0.46 eV, and may move the onsets by as much.", "The remaining notes are on the crystal's structure and ground state.", "The ground state's band edges weren't searched for again with spin–orbit coupling, so its gap with that may be too wide."]}, "run_times": {"this_property": ["Our DFT code, HSE06 single point with band energies (56 atoms, 2×2×2 k-mesh, bands at 1 k-point): 2.7 min on 32 vCPUs (AMD EPYC).", "Our DFT code, r²SCAN single point with independent-particle optics (56 atoms, 3×3×3 k-mesh, 389 bands, k·p interpolation between the k-points): 1.8 min on 4 vCPUs (AMD EPYC).", "Our DFT code, r²SCAN single point with independent-particle optics (56 atoms, 3×3×3 k-mesh, 1 k-point for the optics, 120 empty bands): 24 s on 16 vCPUs (AMD EPYC).", "Together these used 1.7 vCPU-hours."]}}